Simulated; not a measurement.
{"formula": "Co4GaAl3", "space_group": "Pmmm", "property": "Bader charges", "method": {"name": "r²SCAN, with Bader's analysis of the density", "program": "our DFT code", "known_error": "In our tests on over 100 crystals, our DFT code's and VASP's mean charges of an element differed by 0.01 e in the median, and by about 0.3 e at most, in perchlorates, where our DFT code's match a calculation with all the electrons."}, "notes": ["Sites are numbered by element in the order of the structure's list, and are given only where an element's atoms differ by 0.05 e or more.", "A Bader charge is not an oxidation state: in a salt it's usually smaller, and in an alloy it also counts how the atoms share the space.", "Our own script averages the atoms' charges, and gives any maximum of the density on a bond between two like atoms of a non-metal or metalloid to those atoms.", "Electrons between the atoms, as in an electride, count as an atom's unless the density has a maximum there.", "The remaining notes are on the crystal's structure and ground state.", "r²SCAN can give a metal moments that are too large, or that the real one lacks, and can choose the wrong order."], "structure": {"cell": {"a": 2.899, "b": 3.974, "c": 7.951}, "sites": [["Co", "1a", 0, 0, 0], ["Co", "1c", 0, 0, 0.5], ["Co", "2r", 0, 0.5, 0.25], ["Ga", "1f", 0.5, 0.5, 0], ["Al", "1h", 0.5, 0.5, 0.5], ["Al", "2s", 0.5, 0, 0.2519]], "relaxed_in": "r²SCAN", "starting_structure": "a calculated one from the Alexandria database"}, "values": {"mean_charges_e": {"Co": -1.57, "Ga": 0.2, "Al": 2.02}, "charges_of_unlike_sites_e": {"Co1": -1.09, "Co2": -2.03, "Co3": -1.57}, "mean_basin_volumes_Å3": {"Co": 16.2, "Ga": 11.7, "Al": 5.0}}, "ground_state": {"method": "r²SCAN", "program": "our DFT code", "energy_above_hull_meV_per_atom": 0, "magnetic_order": "ferrimagnetic", "kind_of_order_is_decided_in_this_method": false}, "run_times": {"this_property": ["Our DFT code, r²SCAN single point with Bader charges (8 atoms, 936 k-points, spin-polarised): 33 s on 16 vCPUs (AMD EPYC)."]}}